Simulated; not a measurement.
{"formula": "PdRhSe3", "space_group": "R-3", "property": "orbital make-up of the electronic states", "method": {"name": "r²SCAN, with Löwdin's projections of the states", "program": "our DFT code", "known_error": "In our tests on 61 crystals, our DFT code and VASP agreed within 0.05 eV on a centre and 1 point on a share nine times in ten, but another choice of orbitals often changes a share by 10 to 60% of itself, and typically moves a centre by 0.1 eV, or by 0.3 for an early metal's d and 0.7 for a metal's p."}, "notes": ["Our DFT code projects the states on free atoms' orbitals, made orthogonal by Löwdin's method, and our own script averages over energy, so counts and shares are approximate.", "A shell's centre is the mean energy of the middle 80% of its filled states, over all its element's atoms, and its marks are the means around their 10% and 90% points. Its count includes its share of the bonds, so a formally empty shell has one too.", "Energies are from the Fermi level, and states are counted down to −12 eV, or −17 for Se 4p. A shell may have gaps between its marks, so its centre is a mean and needn't be a level. Weight in a distant band can pull a mark far out, and the centre too.", "Densities of states are of both spins, and are converged to about 5%, except beside narrow peaks and in dips. Those at the Fermi level are averaged over about 0.1 eV, so beside a steep edge they take in its tail.", "The rest of the states lies in shells that aren't named, such as most elements' outer s, or in no orbital, as between the atoms. Most metals' empty p shells aren't projected on, so their neighbours' counts and shares take in part of that weight.", "These states are calculated without spin–orbit coupling, which would split Se 4p."], "structure": {"cell": {"a": 6.391, "c": 16.773}, "sites": [["Pd", "6c", 0, 0, 0.1501], ["Rh", "6c", 0, 0, 0.3476], ["Se", "18f", 0.006, 0.3054, 0.252]], "relaxed_in": "r²SCAN", "starting_structure": "a calculated one from the Alexandria database"}, "values": {"filled_shells": {"Pd 4d": {"electrons_per_atom": 8.9, "centre_eV": -3.6, "lower_mark_eV": -5.5, "upper_mark_eV": -1.8}, "Rh 4d": {"electrons_per_atom": 8.0, "centre_eV": -2.86, "lower_mark_eV": -5.4, "upper_mark_eV": -1.0}, "Se 4p": {"electrons_per_atom": 4.3, "centre_eV": -3.76, "lower_mark_eV": -6.1, "upper_mark_eV": -0.9}}, "states_at_the_fermi_level_per_eV_per_atom": 0.61, "mean_states_per_eV_per_atom_in_ranges_from_the_fermi_level": {"−1.5 to 0 eV": 0.62, "−0.3 to 0 eV": 0.56, "0 to 0.3 eV": 0.54, "0 to 1.5 eV": 0.43}, "shares_at_the_fermi_level_percent": {"Se 4p": 49, "Pd 4d": 22, "Rh 4d": 21, "the rest": 8}, "states_at_the_fermi_level_per_eV_per_atom_of_its_element": {"Pd 4d": 0.66, "Rh 4d": 0.65, "Se 4p": 0.5}}, "ground_state": {"method": "r²SCAN", "program": "our DFT code", "energy_above_hull_meV_per_atom": 81, "magnetic_order": "none"}, "notes_on_the_results": {"notes": ["Within 1.5 eV of the Fermi level the density of states, per eV and atom and averaged over about 0.1 eV, is highest (1.10) at the lower end of that range. Within 1.5 eV of the Fermi level it is lowest (0.092) at +1.30 eV."]}, "run_times": {"this_property": ["Our DFT code, r²SCAN single point with density of states (10 atoms, 7×7×7 k-mesh, 13×13×13 k-mesh for the density of states): 48 s on 16 vCPUs (Intel Xeon)."]}}